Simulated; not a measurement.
{"series": "Binding of C₂H₄NO₂⁻, to give M(II) with 2 × glycinate, at a net charge of 0", "what_changes": "the element M", "about": "These values are gathered from the members' own records, and the series may have further members that aren't given here. A pair of members is compared in the methods that have both. The methods disagree on it if two put it in opposite orders, each by more than any stated margin, and it's otherwise too close to tell if one is within that margin. Signs are counted likewise. A percentage is null where the mean size is within the margin. Agreement between methods doesn't show that they're right.", "quantities": [{"quantity": "log₁₀ K of binding, with 12 outer waters", "methods_and_checks": ["Single points in def2-TZVPD and SMD water, with any CCSD(T) in a local approximation (DLPNO) and near its basis limit, on B3LYP-D4's structures and vibrations of the lowest forms that a learned potential proposed, at 25 °C. Any CCSD(T) has ωB97M-V's outer waters. All methods share their arrangements, which scatter by about 6 kJ/mol a solute, so small differences between members may be chance. Against 553 binding constants that were measured, or follow from measured constants, ωB97M-V's values with 12 outer waters were 2.5 powers of ten off on average (50% of their mean size), with a mean error of +1.8. The other methods' average misses were: PBE0-D3(BJ) 3.3, r²SCAN-D4 2.9, CCSD(T) 2.5 (on 131). Between like-charged cases that differ only in the ion or the ligand, the 2741 changes were off by 67% of their measured mean size, and 92% of the 1754 of a power of ten or more had the right sign. Within one oxidation state, the 2708 changes were off by 67% of their measured mean size, and 92% of the 1736 of a power of ten or more had the right sign. The check of ωB97M-V, whose marks were 2 powers of ten, 50% and 85%, was missed."], "members": [{"member": "Mn", "note": "[Mn(C₂H₄NO₂)(H₂O)₄]⁺ + C₂H₄NO₂⁻ ⇌ [Mn(C₂H₄NO₂)₂(H₂O)₂] + 2 H₂O.", "ωB97M-V": 2.6, "PBE0-D3(BJ)": 2.7, "r²SCAN-D4": 1.3}, {"member": "Fe", "note": "[Fe(C₂H₄NO₂)(H₂O)₄]⁺ + C₂H₄NO₂⁻ ⇌ [Fe(C₂H₄NO₂)₂(H₂O)₂] + 2 H₂O. Its record lists a doubt.", "ωB97M-V": 7.7, "PBE0-D3(BJ)": 7.8, "r²SCAN-D4": 7.1}, {"member": "Co", "note": "[Co(C₂H₄NO₂)(H₂O)₄]⁺ + C₂H₄NO₂⁻ ⇌ [Co(C₂H₄NO₂)₂(H₂O)₂] + 2 H₂O.", "ωB97M-V": 5.4, "PBE0-D3(BJ)": 6.0, "r²SCAN-D4": 4.9}, {"member": "Ni", "note": "[Ni(C₂H₄NO₂)(H₂O)₄]⁺ + C₂H₄NO₂⁻ ⇌ [Ni(C₂H₄NO₂)₂(H₂O)₂] + 2 H₂O.", "ωB97M-V": 3.8, "PBE0-D3(BJ)": 4.7, "r²SCAN-D4": 3.6}, {"member": "Cu", "note": "[Cu(C₂H₄NO₂)(H₂O)₄]⁺ + C₂H₄NO₂⁻ ⇌ [Cu(C₂H₄NO₂)₂(H₂O)₂] + 2 H₂O.", "ωB97M-V": 9.2, "PBE0-D3(BJ)": 9.7, "r²SCAN-D4": 8.4}, {"member": "Zn", "note": "[Zn(C₂H₄NO₂)(H₂O)₄]⁺ + C₂H₄NO₂⁻ ⇌ [Zn(C₂H₄NO₂)₂(H₂O)₂] + 2 H₂O.", "ωB97M-V": 4.3, "PBE0-D3(BJ)": 4.8, "r²SCAN-D4": 3.0, "CCSD(T)": 4.9}, {"member": "Ru", "note": "[Ru(C₂H₄NO₂)(H₂O)₄]⁺ + C₂H₄NO₂⁻ ⇌ [Ru(C₂H₄NO₂)₂(H₂O)₂] + 2 H₂O.", "ωB97M-V": 11.5, "PBE0-D3(BJ)": 12.6, "r²SCAN-D4": 12.3, "CCSD(T)": 13.0}, {"member": "Pd", "note": "[Pd(C₂H₄NO₂)(H₂O)₂]⁺ + C₂H₄NO₂⁻ ⇌ [Pd(C₂H₄NO₂)₂] + 2 H₂O. Its record lists a doubt.", "ωB97M-V": 12.2, "PBE0-D3(BJ)": 13.5, "r²SCAN-D4": 11.7, "CCSD(T)": 13.5}, {"member": "Cd", "note": "[Cd(C₂H₄NO₂)(H₂O)₄]⁺ + C₂H₄NO₂⁻ ⇌ [Cd(C₂H₄NO₂)₂(H₂O)₂] + 2 H₂O.", "ωB97M-V": 2.4, "PBE0-D3(BJ)": 2.4, "r²SCAN-D4": 1.1, "CCSD(T)": 3.2}, {"member": "Sn", "note": "[Sn(C₂H₄NO₂)(H₂O)₂]⁺ + C₂H₄NO₂⁻ ⇌ [Sn(C₂H₄NO₂)₂] + 2 H₂O.", "ωB97M-V": 5.2, "PBE0-D3(BJ)": 5.1, "r²SCAN-D4": 3.8, "CCSD(T)": 6.2}, {"member": "Pt", "note": "[Pt(C₂H₄NO₂)(H₂O)₂]⁺ + C₂H₄NO₂⁻ ⇌ [Pt(C₂H₄NO₂)₂] + 2 H₂O.", "ωB97M-V": 13.8, "PBE0-D3(BJ)": 15.0, "r²SCAN-D4": 13.2, "CCSD(T)": 15.9}, {"member": "Hg", "note": "[Hg(C₂H₅NO₂)(OH)(H₂O)]⁺ + C₂H₄NO₂⁻ ⇌ [Hg(C₂H₄NO₂)₂] + 2 H₂O.", "ωB97M-V": 9.5, "PBE0-D3(BJ)": 11.2, "r²SCAN-D4": 8.8}, {"member": "Pb", "note": "[Pb(C₂H₄NO₂)(H₂O)₃]⁺ + C₂H₄NO₂⁻ ⇌ [Pb(C₂H₄NO₂)₂] + 3 H₂O.", "ωB97M-V": 2.6, "PBE0-D3(BJ)": 4.0, "r²SCAN-D4": 2.5, "CCSD(T)": 3.8}], "agreement": {"margin": 0.5, "all methods": {"on_each_member's_sign": {"agree": 13, "disagree": 0}, "on_each_pair's_order": {"agree": 68, "disagree": 1, "too_close_to_tell": 9}}, "PBE0-D3(BJ) against ωB97M-V": {"on_each_member's_sign": {"agree": 13, "disagree": 0}, "on_each_pair's_order": {"agree": 70, "disagree": 0, "too_close_to_tell": 8}, "mean_difference": 0.715, "mean_absolute_difference_as_percent_of_the_mean_size": 10.5, "mean_absolute_difference_in_changes_between_members_as_percent_of_their_mean_size": 15.2}, "r²SCAN-D4 against ωB97M-V": {"on_each_member's_sign": {"agree": 13, "disagree": 0}, "on_each_pair's_order": {"agree": 69, "disagree": 1, "too_close_to_tell": 8}, "mean_difference": -0.654, "mean_absolute_difference_as_percent_of_the_mean_size": 11.2, "mean_absolute_difference_in_changes_between_members_as_percent_of_their_mean_size": 14.7}, "CCSD(T) against ωB97M-V": {"on_each_member's_sign": {"agree": 7, "disagree": 0}, "on_each_pair's_order": {"agree": 19, "disagree": 0, "too_close_to_tell": 2}, "mean_difference": 1.21, "mean_absolute_difference_as_percent_of_the_mean_size": 16.3, "mean_absolute_difference_in_changes_between_members_as_percent_of_their_mean_size": 10.2}}}, {"quantity": "log₁₀ K of binding, with no outer waters", "methods_and_checks": ["Single points in def2-TZVPD and SMD water, with any CCSD(T) in a local approximation (DLPNO) and near its basis limit, on B3LYP-D4's structures and vibrations of the lowest forms that a learned potential proposed, at 25 °C. Each species' form was chosen by ωB97M-V, allowing for outer waters, and so needn't be its lowest without them, or in another method. Against 553 binding constants that were measured, or follow from measured constants, ωB97M-V's values with no outer waters were 9.3 powers of ten off on average (185% of their mean size), with a mean error of +9.3. The other methods' average misses were: PBE0-D3(BJ) 10.0, r²SCAN-D4 10.1, LC-ωPBE-D3(BJ) 10.4, CCSD(T) 9.1 (on 188). Between like-charged cases that differ only in the ion or the ligand, the 2741 changes were off by 121% of their measured mean size, and 93% of the 1754 of a power of ten or more had the right sign. Within one oxidation state, the 2708 changes were off by 120% of their measured mean size, and 93% of the 1736 of a power of ten or more had the right sign. The check of ωB97M-V, whose marks were 2 powers of ten, 50% and 85%, was missed."], "members": [{"member": "Mn", "note": "[Mn(C₂H₄NO₂)(H₂O)₄]⁺ + C₂H₄NO₂⁻ ⇌ [Mn(C₂H₄NO₂)₂(H₂O)₂] + 2 H₂O.", "ωB97M-V": 8.8, "PBE0-D3(BJ)": 9.2, "r²SCAN-D4": 8.8, "LC-ωPBE-D3(BJ)": 9.9}, {"member": "Fe", "note": "[Fe(C₂H₄NO₂)(H₂O)₄]⁺ + C₂H₄NO₂⁻ ⇌ [Fe(C₂H₄NO₂)₂(H₂O)₂] + 2 H₂O. Its record lists a doubt.", "ωB97M-V": 9.6, "PBE0-D3(BJ)": 10.2, "r²SCAN-D4": 10.0, "LC-ωPBE-D3(BJ)": 10.9}, {"member": "Co", "note": "[Co(C₂H₄NO₂)(H₂O)₄]⁺ + C₂H₄NO₂⁻ ⇌ [Co(C₂H₄NO₂)₂(H₂O)₂] + 2 H₂O.", "ωB97M-V": 9.7, "PBE0-D3(BJ)": 10.1, "r²SCAN-D4": 9.9, "LC-ωPBE-D3(BJ)": 11.0}, {"member": "Ni", "note": "[Ni(C₂H₄NO₂)(H₂O)₄]⁺ + C₂H₄NO₂⁻ ⇌ [Ni(C₂H₄NO₂)₂(H₂O)₂] + 2 H₂O.", "ωB97M-V": 10.7, "PBE0-D3(BJ)": 11.0, "r²SCAN-D4": 11.1, "LC-ωPBE-D3(BJ)": 12.0}, {"member": "Cu", "note": "[Cu(C₂H₄NO₂)(H₂O)₄]⁺ + C₂H₄NO₂⁻ ⇌ [Cu(C₂H₄NO₂)₂(H₂O)] + 3 H₂O.", "ωB97M-V": 16.0, "PBE0-D3(BJ)": 17.3, "r²SCAN-D4": 16.9, "LC-ωPBE-D3(BJ)": 18.8}, {"member": "Zn", "note": "[Zn(C₂H₄NO₂)(H₂O)₄]⁺ + C₂H₄NO₂⁻ ⇌ [Zn(C₂H₄NO₂)₂(H₂O)₂] + 2 H₂O.", "ωB97M-V": 11.0, "PBE0-D3(BJ)": 11.5, "r²SCAN-D4": 11.0, "LC-ωPBE-D3(BJ)": 12.4, "CCSD(T)": 11.7}, {"member": "Ru", "note": "[Ru(C₂H₄NO₂)(H₂O)₄]⁺ + C₂H₄NO₂⁻ ⇌ [Ru(C₂H₄NO₂)₂(H₂O)₂] + 2 H₂O.", "ωB97M-V": 15.8, "PBE0-D3(BJ)": 16.6, "r²SCAN-D4": 17.6, "LC-ωPBE-D3(BJ)": 16.3, "CCSD(T)": 17.2}, {"member": "Pd", "note": "[Pd(C₂H₄NO₂)(H₂O)₂]⁺ + C₂H₄NO₂⁻ ⇌ [Pd(C₂H₄NO₂)₂] + 2 H₂O. Its record lists a doubt.", "ωB97M-V": 20.6, "PBE0-D3(BJ)": 22.0, "r²SCAN-D4": 22.1, "LC-ωPBE-D3(BJ)": 22.1, "CCSD(T)": 21.9}, {"member": "Cd", "note": "[Cd(C₂H₄NO₂)(H₂O)₄]⁺ + C₂H₄NO₂⁻ ⇌ [Cd(C₂H₄NO₂)₂(H₂O)₂] + 2 H₂O.", "ωB97M-V": 10.0, "PBE0-D3(BJ)": 10.5, "r²SCAN-D4": 10.1, "LC-ωPBE-D3(BJ)": 11.1, "CCSD(T)": 10.8}, {"member": "Sn", "note": "[Sn(C₂H₄NO₂)(H₂O)₂]⁺ + C₂H₄NO₂⁻ ⇌ [Sn(C₂H₄NO₂)₂] + 2 H₂O.", "ωB97M-V": 14.0, "PBE0-D3(BJ)": 14.1, "r²SCAN-D4": 14.3, "LC-ωPBE-D3(BJ)": 15.1, "CCSD(T)": 14.9}, {"member": "Pt", "note": "[Pt(C₂H₄NO₂)(H₂O)₂]⁺ + C₂H₄NO₂⁻ ⇌ [Pt(C₂H₄NO₂)₂] + 2 H₂O.", "ωB97M-V": 23.9, "PBE0-D3(BJ)": 25.6, "r²SCAN-D4": 25.3, "LC-ωPBE-D3(BJ)": 25.7, "CCSD(T)": 26.1}, {"member": "Hg", "note": "[Hg(C₂H₅NO₂)(OH)]⁺ + C₂H₄NO₂⁻ + H₂O ⇌ [Hg(C₂H₄NO₂)₂(H₂O)₂].", "ωB97M-V": 11.2, "PBE0-D3(BJ)": 10.5, "r²SCAN-D4": 11.6, "LC-ωPBE-D3(BJ)": 10.6, "CCSD(T)": 8.8}, {"member": "Pb", "note": "[Pb(C₂H₄NO₂)(H₂O)₃]⁺ + C₂H₄NO₂⁻ ⇌ [Pb(C₂H₄NO₂)₂] + 3 H₂O.", "ωB97M-V": 10.0, "PBE0-D3(BJ)": 10.9, "r²SCAN-D4": 10.1, "LC-ωPBE-D3(BJ)": 11.6, "CCSD(T)": 11.2}], "agreement": {"margin": 0.5, "all methods": {"on_each_member's_sign": {"agree": 13, "disagree": 0}, "on_each_pair's_order": {"agree": 61, "disagree": 4, "too_close_to_tell": 13}}, "PBE0-D3(BJ) against ωB97M-V": {"on_each_member's_sign": {"agree": 13, "disagree": 0}, "on_each_pair's_order": {"agree": 62, "disagree": 0, "too_close_to_tell": 16}, "mean_difference": 0.631, "mean_absolute_difference_as_percent_of_the_mean_size": 5.6, "mean_absolute_difference_in_changes_between_members_as_percent_of_their_mean_size": 13.9}, "r²SCAN-D4 against ωB97M-V": {"on_each_member's_sign": {"agree": 13, "disagree": 0}, "on_each_pair's_order": {"agree": 68, "disagree": 0, "too_close_to_tell": 10}, "mean_difference": 0.577, "mean_absolute_difference_as_percent_of_the_mean_size": 4.4, "mean_absolute_difference_in_changes_between_members_as_percent_of_their_mean_size": 13.4}, "LC-ωPBE-D3(BJ) against ωB97M-V": {"on_each_member's_sign": {"agree": 13, "disagree": 0}, "on_each_pair's_order": {"agree": 63, "disagree": 1, "too_close_to_tell": 14}, "mean_difference": 1.25, "mean_absolute_difference_as_percent_of_the_mean_size": 10.2, "mean_absolute_difference_in_changes_between_members_as_percent_of_their_mean_size": 15.6}, "CCSD(T) against ωB97M-V": {"on_each_member's_sign": {"agree": 8, "disagree": 0}, "on_each_pair's_order": {"agree": 23, "disagree": 2, "too_close_to_tell": 3}, "mean_difference": 0.762, "mean_absolute_difference_as_percent_of_the_mean_size": 9.4, "mean_absolute_difference_in_changes_between_members_as_percent_of_their_mean_size": 22.4}}}, {"quantity": "the product's shortest bond from the centre to that ligand, in Å", "methods_and_checks": ["B3LYP-D4 in C-PCM water, with no outer waters. Each species' form was chosen by ωB97M-V, allowing for outer waters, and so needn't be its lowest without them, or in another method."], "members": [{"member": "Mn", "note": "In [Mn(C₂H₄NO₂)₂(H₂O)₂].", "B3LYP-D4": 2.172}, {"member": "Fe", "note": "In [Fe(C₂H₄NO₂)₂(H₂O)₂].", "B3LYP-D4": 2.095}, {"member": "Co", "note": "In [Co(C₂H₄NO₂)₂(H₂O)₂].", "B3LYP-D4": 2.092}, {"member": "Ni", "note": "In [Ni(C₂H₄NO₂)₂(H₂O)₂].", "B3LYP-D4": 2.067}, {"member": "Cu", "note": "In [Cu(C₂H₄NO₂)₂(H₂O)].", "B3LYP-D4": 1.982}, {"member": "Zn", "note": "In [Zn(C₂H₄NO₂)₂(H₂O)₂].", "B3LYP-D4": 2.112}, {"member": "Ru", "note": "In [Ru(C₂H₄NO₂)₂(H₂O)₂].", "B3LYP-D4": 2.085}, {"member": "Pd", "note": "In [Pd(C₂H₄NO₂)₂].", "B3LYP-D4": 2.019}, {"member": "Cd", "note": "In [Cd(C₂H₄NO₂)₂(H₂O)₂].", "B3LYP-D4": 2.306}, {"member": "Sn", "note": "In [Sn(C₂H₄NO₂)₂].", "B3LYP-D4": 2.214}, {"member": "Pt", "note": "In [Pt(C₂H₄NO₂)₂].", "B3LYP-D4": 2.041}, {"member": "Hg", "note": "In [Hg(C₂H₄NO₂)₂(H₂O)₂].", "B3LYP-D4": 2.173}, {"member": "Pb", "note": "In [Pb(C₂H₄NO₂)₂].", "B3LYP-D4": 2.485}]}]}